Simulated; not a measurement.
{"formula": "Yb2CdS4", "space_group": "Fd-3m", "property": "the band gap in LAK, TASK, mTASK or HLE17, semilocal stand-ins for a hybrid", "method": {"name": "a meta-GGA made for gaps, starting from the crystal as relaxed in r²SCAN", "program": "VASP 6.6.1", "settings": {"functional": "LAK"}, "run_in": "LAK", "in_general": "Each meta-GGA is self-consistent on the ground state's structure and magnetic order, without spin–orbit coupling. Against measured gaps, our mean signed errors for s–p semiconductors and for insulators over 4.5 eV were: TASK +0.1 and −0.5 eV, mTASK +0.4 and +0.5, LAK −0.2 and −2.4, HLE17 −0.3 and −1.7, and r²SCAN −0.6 and −2.5. All were low for oxides with empty d shells, and TASK averaged −0.7 in oxides and fluorides. VASP gives the levels, and our own scripts find the band edges. Any check in GPAW calls Libxc through a wrapper of our own for LAK and HLE17, and makes some of its PAW files afresh.", "caveats": ["In an insulator, potentials of this kind put the f levels of Yb too near the Fermi level. So a real gap that involves them usually comes out too small, and is often missing where the shell holds electrons.", "The ground state's runs didn't search the filling of the open d or f shell, so a state of lower energy, perhaps with a gap, may have been missed."]}, "notes": ["In an insulator, potentials of this kind put the f levels of Yb too near the Fermi level. So a real gap that involves them usually comes out too small, and is often missing where the shell holds electrons."], "values": {"band_gap_in_LAK_in_eV": 0, "excess_of_the_least_direct_gap_over_the_band_gap_in_LAK_in_eV": null}, "structure": {"origin_choice": 2, "cell": {"a": 11.12}, "sites": [["Yb", "16c", 0, 0, 0], ["Cd", "8b", 0.375, 0.375, 0.375], ["S", "32e", 0.2424, 0.2424, 0.2424]], "relaxed_in": "r²SCAN", "starting_structure": "a calculated one from the Materials Project"}, "notes_on_the_results": {"notes": ["Band gap in LAK, by VASP, on the structure and in the magnetic order that r²SCAN gave: none, or under 0.05 eV, as the valence and conduction bands touch or nearly do. The valence bands' top is at Γ, and the conduction bands' bottom at X. It keeps the ground state's symmetry and order of moments, so a gapped state with the orbitals or the charges ordered otherwise would be missed.", "Band gap in r²SCAN itself, by our DFT code in the ground state: none, as the valence and conduction bands overlap, by at least 0.15 eV.", "Moments within atomic spheres in LAK: Yb 0.83 μB (r²SCAN has 0.76)."]}, "run_times": {"this_calculation": ["VASP, LAK ground state and band-edge search, including its r²SCAN start (14 atoms, 75 k-points, spin-polarised): 2.1 h on 16 vCPUs (AMD EPYC)."]}}